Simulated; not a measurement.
{"formula": "K2SiF6", "space_group": "P6_3mc", "property": "orbital make-up of the electronic states", "method": {"name": "r²SCAN, with Löwdin's projections of the states", "program": "our DFT code", "known_error": "In our tests on 61 crystals, our DFT code and VASP agreed within 0.05 eV on a centre and 1 point on a share nine times in ten, but another choice of orbitals often changes a share by 10 to 60% of itself, and typically moves a centre by 0.1 eV, or by 0.3 for an early metal's d and 0.7 for a metal's p."}, "notes": ["Our DFT code projects the states on free atoms' orbitals, made orthogonal by Löwdin's method, and our own script averages over energy, so counts and shares are approximate.", "A shell's centre is the mean energy of the middle 80% of its filled states, over all its element's atoms, and its marks are the means around their 10% and 90% points. Its count includes its share of the bonds, so a formally empty shell has one too.", "What a shell has below the lowest energy that is counted, as in the 2s bands of N, O and F, is left out, so its count can be short.", "Energies are from the valence-band top, and states are counted down to −12 eV, or −17 for K 3p. A shell may have gaps between its marks, so its centre is a mean and needn't be a level. Weight in a distant band can pull a mark far out, and the centre too.", "The shares of the highest filled and the lowest empty state are means over any states that are degenerate with them. Those within 0.3 eV can differ, since a flatter band nearby can outweigh that state.", "The remaining notes are on the crystal's structure and ground state.", "The gap of a halide in r²SCAN is typically 25 to 35% too narrow, by our tests."], "caution": "Some of these results are doubtful; see the notes after them.", "structure": {"cell": {"a": 5.596, "c": 9.142}, "sites": [["K", "2a", 0, 0, 0], ["K", "2b", "1/3", "2/3", 0.2214], ["Si", "2b", "1/3", "2/3", 0.8393], ["F", "6c", 0.1887, 0.8113, 0.7351], ["F", "6c", 0.4756, 0.5244, 0.9479]], "relaxed_in": "r²SCAN", "starting_structure": "a measured one from the Crystallography Open Database"}, "values": {"filled_shells": {"K 3p": {"electrons_per_atom": 6.0, "centre_eV": -9.17, "lower_mark_eV": -9.3, "upper_mark_eV": -9.0}, "Si 3p": {"electrons_per_atom": 0.6, "centre_eV": -3.79, "lower_mark_eV": -4.1, "upper_mark_eV": -3.4}, "F 2p": {"electrons_per_atom": 5.7, "centre_eV": -1.7, "lower_mark_eV": -4.1, "upper_mark_eV": -0.2}}, "shares_within_0.3_eV_of_the_valence_band_top_percent": {"F 2p": 100}, "shares_within_0.3_eV_of_the_conduction_band_bottom_percent": {"F 2p": 2, "the rest": 98}, "shares_of_the_highest_filled_state_percent": {"F 2p": 100}, "shares_of_the_lowest_empty_state_percent": {"F 2p": 1, "the rest": 99}}, "ground_state": {"method": "r²SCAN", "program": "our DFT code", "energy_above_hull_meV_per_atom": 0, "magnetic_order": "none"}, "notes_on_the_results": {"notes": ["The highest energy at which K 3p holds most of the states is −9.01 eV, and the next band begins 2.95 eV above that.", "The rest of the states lies in shells that aren't named, such as most elements' outer s, or in no orbital, as between the atoms. At the conduction-band bottom it is so large that the named shells are a poor description. Most metals' empty p shells aren't projected on, so their neighbours' counts and shares take in part of that weight."]}, "run_times": {"this_property": ["Our DFT code, r²SCAN single point with density of states (18 atoms, 75 k-points, 864-point k-mesh for the density of states): 25 s on 16 vCPUs (AMD EPYC)."]}}